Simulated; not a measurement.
{"formula": "Eu2Rh5B4", "space_group": "Fmmm", "property": "surface energy and work function", "of": {"face": "(1 1 1)", "terminations": ["Rh, with Eu at 0.63 Å beneath it as cut", "Eu, with B at 0.29 Å beneath it as cut"]}, "method": {"name": "r²SCAN on a slab", "program": "dft", "known_error": "In our r²SCAN tests on four faces of Fe and Ni, work functions were 0.25 to 1.0 eV too low, and Fe's mean surface energy matched measurement; other magnets' are untested."}, "notes": ["The slab was started in the crystal's magnetic order, and no other was tried at the face.", "The surface stress is rough: in our test on one face of a metal, it went from 0.8 to 1.9 N/m with the mesh and the thickness.", "The moments are sizes, for each element's outermost atoms, however deep those lie. Each is within a sphere whose radius is about 0.4 of its atom's shortest bond, so a change in that bond at the face changes the value by that alone.", "The slab's two sides differ, so its energy and stress are their means, and any pair of numbers is in the order of the terminations.", "The slab is bare and stoichiometric. A learned potential (PET-OMat) chose its cut and starting positions, from which r²SCAN relaxed it, with its middle held. A reconstruction may have been missed, and no other thickness was tried.", "The remaining notes are on the crystal's structure and ground state.", "r²SCAN puts Eu's filled 4f levels too high, which narrows the gap of a compound of divalent Eu or closes it, and its volume can be 5% too small. It also binds trivalent Eu too weakly, by about 0.6 eV for each Eu atom beyond its usual error, in our test against measurement.", "r²SCAN can choose the wrong magnetic order in a metal."], "values": {"mean_surface_energy_J_per_m2": 1.93, "work_function_eV": [3.46, 2.77], "mean_tensile_surface_stress_averaged_over_directions_N_per_m": 1.6, "outer_atoms_move_out_from_slab_middle_A": [{"Rh": -0.11}, {"Eu": -0.01}], "moment_within_spheres_of_topmost_atoms_μB": [{"Eu": 6.79}, {"Eu": 6.83}], "their_moment_within_spheres_in_the_crystal_μB": [{"Eu": 6.69}, {"Eu": 6.69}]}, "structure": {"cell": {"a": 5.496, "b": 9.929, "c": 11.241}, "sites": [["Eu", "8i", 0, 0, 0.3575], ["Rh", "4a", 0, 0, 0], ["Rh", "8e", 0.25, 0.25, 0], ["Rh", "8f", 0.25, 0.25, 0.25], ["B", "16m", 0, 0.1618, 0.1296]], "relaxed_in": "r²SCAN", "starting_structure": "a measured one from the Crystallography Open Database", "slab": {"atoms": 33, "thickness_A": 13.3, "surface_cell": {"a": 5.67, "b": 6.26, "gamma": 77.7}}}, "ground_state": {"method": "r²SCAN", "program": "dft", "energy_above_hull_meV_per_atom": 0, "magnetic_order": "ferromagnetic"}, "notes_on_the_results": {"notes": ["The cut breaks 23.1 Eu–Rh (3.08 to 3.26 Å), 11.5 Eu–B (3.19 Å), 11.5 Rh–B (2.12 to 2.19 Å), 11.5 Rh–Rh (2.75 to 2.84 Å) and 5.8 Eu–Eu (3.20 to 3.66 Å) bonds per nm², besides 5.8 Eu–B (3.36 Å) contacts, for the two new faces together.", "Another cut of this face gives 1.91 J/m²."]}, "run_times": {"this_property": ["The learned potential PET-OMat, first guess at the structure, which DFT may not use (11 atoms): 6 s on 4 vCPUs (Intel Xeon).", "The learned potential PET-OMat, screening and relaxations of candidate slabs, 3 runs (at most 96 atoms): from 40 s (1 face) to 2.7 min (13 faces) on 16 vCPUs, summing to 5.3 min.", "r²SCAN relaxation in a fixed cell, 6 runs (spin-polarised, cell with vacuum, 5 steps): from 46 s (22 atoms, 49 k-points) to 5.4 min (66 atoms, 24 k-points) on 16 vCPUs (AMD EPYC), summing to 17 min.", "r²SCAN single point, 11 runs (spin-polarised): from 43 s (11 atoms, 1,200 k-points) to 5.8 min (66 atoms, 45 k-points, cell with vacuum) on 16 vCPUs (AMD EPYC), summing to 26 min.", "Together these used 13 vCPU-hours.", "These runs were for 6 cuts of its faces together."]}}